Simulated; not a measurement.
{"formula": "BaFe2Se3", "space_group": "Pmc2_1", "property": "surface energy and band edges", "of": {"face": "(0 1 1)", "terminations": ["Se, with Se at 0.08 Å and Ba at 0.58 Å beneath it as cut", "2 Se, with Ba at 0.48 Å beneath it as cut"]}, "method": {"name": "r²SCAN+rVV10 on a slab", "program": "dft"}, "notes": ["The cut breaks 12.3 Ba–Se (3.35 to 3.67 Å) bonds per nm², for the two new faces together.", "The slab's two sides differ, so its energy and stress are their means, and any pair of numbers is in the order of the terminations.", "The slab is bare and stoichiometric. A learned potential (PET-OMat) chose its cut.", "The remaining notes are on the crystal's structure and ground state.", "Without a U, the gap in r²SCAN+rVV10 of a compound with moments on an open d shell can be several times too narrow.", "r²SCAN+rVV10 can choose the wrong magnetic order, or give one to a crystal that really has none."], "caution": "Some of these results are doubtful; see the notes after them.", "structure": {"cell": {"a": 5.374, "b": 9.146, "c": 12.08}, "sites": [["Ba", "2a", 0, 0.2239, 0], ["Ba", "2b", 0.5, 0.2711, 0.3681], ["Fe", "4c", 0.2638, 0.1114, 0.6797], ["Fe", "4c", 0.2647, 0.3971, 0.6956], ["Se", "2a", 0, 0.0608, 0.2775], ["Se", "2a", 0, 0.2676, 0.5656], ["Se", "2a", 0, 0.4838, 0.3292], ["Se", "2b", 0.5, 0.0115, 0.0403], ["Se", "2b", 0.5, 0.2396, 0.8267], ["Se", "2b", 0.5, 0.4248, 0.093]], "relaxed_in": "r²SCAN+rVV10", "starting_structure": "a measured one from the Crystallography Open Database", "slab": {"atoms": 144, "thickness_A": 21.9, "surface_cell": {"a": 10.75, "b": 16.08, "gamma": 109.5}}}, "values": {"mean_surface_energy_J_per_m2": null, "ionisation_energy_eV": null, "electron_affinity_eV": null}, "ground_state": {"method": "r²SCAN+rVV10", "program": "dft", "energy_above_hull_meV_per_atom": 0, "magnetic_order": "antiferromagnetic"}, "notes_on_the_results": {"notes": ["As cut, the slab has an electric field inside, from a polar cut or from charge that passes between its sides, and it wasn't relaxed. Another termination of this face needn't have one. Such a field tilts a slab's levels, and makes its energy depend on its thickness. So its figures are unreliable, and none is given as a value.", "The remaining notes are on the crystal's structure and ground state.", "The crystal's relaxation began in space group Pnma with 24 atoms in the primitive cell, and didn't keep that symmetry."], "on_the_method": {"known_error": "None applies, since it gives no value."}}, "run_times": {"this_property": ["The learned potential PET-OMat, first guess at the structure, which DFT may not use (48 atoms): 14 s on 4 vCPUs (AMD EPYC).", "The learned potential PET-OMat, screening and relaxations of candidate slabs, 4 runs (at most 96 atoms): from 91 s (1 face) to 4.4 min (6 faces) on 16 vCPUs, summing to 12 min.", "r²SCAN+rVV10 single point, 11 runs (spin-polarised): from 19 s (48 atoms, 2×2×2 k-mesh) to 10 min (144 atoms, 4 k-points, cell with vacuum) on 16 vCPUs (AMD EPYC), summing to 33 min.", "r²SCAN+rVV10 single point, out of memory (144 atoms, 36 k-points, spin-polarised, cell with vacuum): 16 s on 16 vCPUs (AMD EPYC).", "r²SCAN+rVV10 relaxation in a fixed cell, 2 runs (96 atoms, 4 k-points, spin-polarised, cell with vacuum): 3.5 min (6 steps) and 6.3 min (7 steps) on 16 vCPUs (AMD EPYC).", "r²SCAN+rVV10 relaxation in a fixed cell (144 atoms, 6 k-points, spin-polarised, cell with vacuum, 8 steps): 8.4 min on 32 vCPUs (AMD EPYC).", "r²SCAN+rVV10 single point with band energies, 3 runs (spin-polarised): from 27 s (48 atoms, 6 k-points, bands at 1 k-point) to 21 min (144 atoms, 9 k-points, bands at 12 k-points, cell with vacuum) on 16 vCPUs (AMD EPYC), summing to 22 min.", "HSE06 single point with band energies (48 atoms, 4 k-points, bands at 3 k-points, spin-polarised): 3.2 min on 32 vCPUs (AMD EPYC).", "HSE06 single point, out of memory (96 atoms, 4 k-points, spin-polarised, cell with vacuum): 86 s on 16 vCPUs (AMD EPYC).", "Together these used 27 vCPU-hours.", "These runs were for 5 cuts of its faces together."]}}